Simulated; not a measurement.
{"series": "CH3CHCH2* → CH2CHCH2* + H* on CoSi(100)", "what_changes": "the layer that covers the face", "about": "These values are gathered from the members' own records, and the series may have further members that aren't given here. A pair of members is compared in the methods that have both. The methods disagree on it if two put it in opposite orders, each by more than any stated margin, and it's otherwise too close to tell if one is within that margin. Signs are counted likewise. A percentage is null where the mean size is within the margin. Agreement between methods doesn't show that they're right.", "quantities": [{"quantity": "the top above the free molecule, in eV", "methods_and_checks": ["Plane-wave PAW DFT. rev-vdW-DF2 made the structures and vibrations, from starts that learned potentials proposed, and r²SCAN+rVV10, optB88-vdW and RPBE are single points on those structures. optB88-vdW is close kin to rev-vdW-DF2, so their agreement shows little. RPBE has no dispersion, so it binds large fragments too weakly, to the slab and to each other. A star marks what is adsorbed. Energies are electronic, with no zero-point energy unless they say so. PET-MAD ran with D3 dispersion. A covered cell keeps its whole layer, and no barrier to getting through that is counted. Against 15 barriers of small molecules on Ru, Rh, Ir and NiAl, derived from measurements (three are those of functionals that match molecular beams, one of them RPBE), the mean absolute error was 0.41 eV (46% of the mean size) in rev-vdW-DF2, 0.50 (55%) in r²SCAN+rVV10, 0.35 (39%) in optB88-vdW and 0.16 (18%) in RPBE. On average rev-vdW-DF2 put the 7 from the gas 0.56 eV (77%) too low, the 5 splittings on the surface 0.29 eV (31%) too low and the 3 recombinations 0.28 eV (22%) too high. In rev-vdW-DF2, 29 differences between them of over 0.2 eV (0.87 on average) were 58% off, and 86% had the right sign. So rev-vdW-DF2 missed our pass mark (0.2 eV and 25%, with differences under 50% off and 85% right in sign). RPBE met it. Trends between faces are barely tested. No measured case had a halogen, a precursor or a large ligand, or was on Mo or a silicide. That check is of clean faces. Among spectators only two values were checked, water's binding among O on Ru and CO's barrier to burning among O on Rh (with 0.44 of a layer, against the measured 0.5), and the mean absolute error was 0.18 eV (20% of the mean size) in rev-vdW-DF2, 0.33 (37%) in r²SCAN+rVV10, 0.18 (21%) in optB88-vdW and 0.27 (30%) in RPBE. These are too few for a pass."], "members": [{"member": "none", "rev-vdW-DF2": -0.71, "r²SCAN+rVV10": -0.93, "optB88-vdW": -0.59, "RPBE": 0.27}, {"member": "Si*, 18 in the cell, or 15.4 a nm²", "note": "Its own record lists doubts. ", "rev-vdW-DF2": 0.04, "r²SCAN+rVV10": -0.05, "optB88-vdW": 0.01, "RPBE": 0.62}], "agreement": {"margin": 0.05, "all methods but RPBE": {"on_each_member's_sign": {"agree": 1, "disagree": 0, "too_close_to_tell": 1}, "on_each_pair's_order": {"agree": 1, "disagree": 0}}, "all methods": {"on_each_member's_sign": {"agree": 0, "disagree": 1, "too_close_to_tell": 1}, "on_each_pair's_order": {"agree": 1, "disagree": 0}}, "r²SCAN+rVV10 against rev-vdW-DF2": {"on_each_member's_sign": {"agree": 1, "disagree": 0, "too_close_to_tell": 1}, "on_each_pair's_order": {"agree": 1, "disagree": 0}, "mean_difference": -0.155, "mean_absolute_difference_as_percent_of_the_mean_size": 41.3, "mean_absolute_difference_in_changes_between_members_as_percent_of_their_mean_size": 17.3}, "optB88-vdW against rev-vdW-DF2": {"on_each_member's_sign": {"agree": 1, "disagree": 0, "too_close_to_tell": 1}, "on_each_pair's_order": {"agree": 1, "disagree": 0}, "mean_difference": 0.045, "mean_absolute_difference_as_percent_of_the_mean_size": 20.0, "mean_absolute_difference_in_changes_between_members_as_percent_of_their_mean_size": 20.0}, "RPBE against rev-vdW-DF2": {"on_each_member's_sign": {"agree": 0, "disagree": 1, "too_close_to_tell": 1}, "on_each_pair's_order": {"agree": 1, "disagree": 0}, "mean_difference": 0.78, "mean_absolute_difference_as_percent_of_the_mean_size": 208.0, "mean_absolute_difference_in_changes_between_members_as_percent_of_their_mean_size": 53.3}}}]}